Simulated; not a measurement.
{"formula": "VWMo2", "space_group": "P4/mmm", "property": "plasma frequency and Fermi velocity", "method": {"name": "r²SCAN", "program": "The DFT code and BoltzTraP2 26.3.1", "known_error": "In our tests on 28 metals, its plasma frequencies missed the measured ones by 13% in the median and were mostly too high, most of all in the magnets Fe and FeSn, at 1.7 and 2.6 times the measured."}, "notes": ["BoltzTraP2 interpolated the bands from 1980 irreducible k-points. The sums over the Fermi surface are at 300 K, without spin–orbit coupling. The plasma frequency is Drude's, unscreened. All electrons are taken to have one mean free path λ, which isn't calculated. Correlations that make electrons heavier are left out."], "structure": {"cell": {"a": 4.401, "c": 3.119}, "sites": [["V", "1a", 0, 0, 0], ["W", "1c", 0.5, 0.5, 0], ["Mo", "2e", 0, 0.5, 0.5]], "relaxed_in": "r²SCAN", "starting_structure": "a calculated one from the Open Quantum Materials Database"}, "values": {"plasma_frequency_eV": 6.98, "rms_fermi_velocity_1e5_m_per_s": 8.18, "resistivity_times_mean_free_path_1e-16_ohm_m2": 8.84, "lowest_plasma_frequency_eV": 6.97, "highest_plasma_frequency_eV": 7.01, "resistivity_times_mean_free_path_along_best_axis_1e-16_ohm_m2": 8.83, "resistivity_times_mean_free_path_along_worst_axis_1e-16_ohm_m2": 8.88}, "ground_state": {"method": "r²SCAN", "program": "dft", "energy_above_hull_meV_per_atom": 10, "magnetic_order": "none"}, "notes_on_the_results": {"notes": ["The plasma frequency is 6.97 eV in the ab plane and 7.01 along c, with a root mean square of 6.98. On their own k-mesh, these sums have 0.42 states per eV and atom at the Fermi level.", "The resistivity times λ is 8.83 × 10⁻¹⁶ Ω m² in the ab plane and 8.88 along c, with a harmonic mean of 8.84.", "The remaining notes are on the crystal's structure and ground state.", "The crystal lies 10 meV per atom above another structure of this formula, one from OQMD in space group Fm-3m."]}, "run_times": {"this_property": ["r²SCAN single point with band energies, 6 runs (4 atoms, 700 k-points): from 9 s (bands at 315 k-points) to 22 s (bands at 756 k-points) on 4 vCPUs, summing to 97 s.", "r²SCAN single point with band energies (4 atoms, 700 k-points, bands at 1,980 k-points): 8 s on 16 vCPUs (AMD EPYC).", "BoltzTraP2, band interpolation and Boltzmann transport, 4 runs (4 atoms, 8 bands): from 11 s (315 irreducible k-points) to 40 s (1,980 irreducible k-points) on 4 vCPUs (AMD EPYC), summing to 77 s.", "Together these used 14 vCPU-minutes."]}}